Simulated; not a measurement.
{"series": "surface segregation, as the face changes (dopant: Sb; its sublattice: anion sites; crystal: GaAs; cover: none; strain: strained by −3.0% in its plane)", "what_changes": "the face", "about": "These values are gathered from the members' own records, and the series may have further members that aren't given here. A pair of members is compared in the methods that have both. The methods disagree on it if two put it in opposite orders, each by more than any stated margin, and it's otherwise too close to tell if one is within that margin. Signs are counted likewise. A percentage is null where the mean size is within the margin. Agreement between methods doesn't show that they're right.", "quantities": [{"quantity": "the segregation energy from a deep layer to the lowest site in the outermost layer of the atoms that it replaces, with any cover left in place, in eV", "methods_and_checks": ["Plane-wave PAW DFT on slabs in the DFT code, with no zero-point terms. The structures were relaxed with r²SCAN+rVV10, and any other method is a single point on those. This sort of step missed our check against measurements. Against 6 measured segregation enthalpies on Si(001) and Ge(001), r²SCAN+rVV10 was off by 0.29 eV on average (53% of their mean size), and too low in 4. On the same structures the error was 0.30 eV (53%) in HSE06-D3(BJ), 0.26 eV (47%) in rev-vdW-DF2, 0.28 eV (51%) in RPBE. Of 9 differences over 0.3 eV between those cases, r²SCAN+rVV10 had the right sign in 8, and was off by 0.39 eV (72%) on average. The references are all one laboratory's, from growth that may not have reached equilibrium, and no compound was checked. RPBE has no dispersion term, so can put a state that dispersion binds, as it does a large adsorbed molecule, far too high. The methods' agreement is therefore also counted without it. "], "members": [{"member": "(001)-c(4×4)β", "r²SCAN+rVV10": -0.96, "HSE06-D3(BJ)": -0.89, "rev-vdW-DF2": -0.87, "RPBE": -0.89}, {"member": "(110)", "r²SCAN+rVV10": -0.5, "HSE06-D3(BJ)": -0.43, "rev-vdW-DF2": -0.49, "RPBE": -0.5, "ωB97M-V": -0.46}], "agreement": {"margin": 0.03, "all methods but RPBE": {"on_each_member's_sign": {"agree": 2, "disagree": 0}, "on_each_pair's_order": {"agree": 1, "disagree": 0}}, "all methods": {"on_each_member's_sign": {"agree": 2, "disagree": 0}, "on_each_pair's_order": {"agree": 1, "disagree": 0}}, "HSE06-D3(BJ) against r²SCAN+rVV10": {"on_each_member's_sign": {"agree": 2, "disagree": 0}, "on_each_pair's_order": {"agree": 1, "disagree": 0}, "mean_difference": 0.07, "mean_absolute_difference_as_percent_of_the_mean_size": 9.6, "mean_absolute_difference_in_changes_between_members_as_percent_of_their_mean_size": 0.0}, "rev-vdW-DF2 against r²SCAN+rVV10": {"on_each_member's_sign": {"agree": 2, "disagree": 0}, "on_each_pair's_order": {"agree": 1, "disagree": 0}, "mean_difference": 0.05, "mean_absolute_difference_as_percent_of_the_mean_size": 6.8, "mean_absolute_difference_in_changes_between_members_as_percent_of_their_mean_size": 17.4}, "RPBE against r²SCAN+rVV10": {"on_each_member's_sign": {"agree": 2, "disagree": 0}, "on_each_pair's_order": {"agree": 1, "disagree": 0}, "mean_difference": 0.035, "mean_absolute_difference_as_percent_of_the_mean_size": 4.8, "mean_absolute_difference_in_changes_between_members_as_percent_of_their_mean_size": 15.2}}}, {"quantity": "the segregation energy from a deep layer to the lowest site in the second outermost layer of the atoms that it replaces, with any cover left in place, in eV", "methods_and_checks": ["Plane-wave PAW DFT on slabs in the DFT code, with no zero-point terms. The structures were relaxed with r²SCAN+rVV10, and any other method is a single point on those. This sort of step missed our check against measurements. Against 6 measured segregation enthalpies on Si(001) and Ge(001), r²SCAN+rVV10 was off by 0.29 eV on average (53% of their mean size), and too low in 4. On the same structures the error was 0.30 eV (53%) in HSE06-D3(BJ), 0.26 eV (47%) in rev-vdW-DF2, 0.28 eV (51%) in RPBE. Of 9 differences over 0.3 eV between those cases, r²SCAN+rVV10 had the right sign in 8, and was off by 0.39 eV (72%) on average. The references are all one laboratory's, from growth that may not have reached equilibrium, and no compound was checked. RPBE has no dispersion term, so can put a state that dispersion binds, as it does a large adsorbed molecule, far too high. The methods' agreement is therefore also counted without it. "], "members": [{"member": "(001)-c(4×4)β", "r²SCAN+rVV10": -0.58, "HSE06-D3(BJ)": -0.54, "rev-vdW-DF2": -0.54, "RPBE": -0.54}, {"member": "(110)", "r²SCAN+rVV10": -0.1, "HSE06-D3(BJ)": -0.08, "rev-vdW-DF2": -0.11, "RPBE": -0.1, "ωB97M-V": -0.08}], "agreement": {"margin": 0.03, "all methods but RPBE": {"on_each_member's_sign": {"agree": 2, "disagree": 0}, "on_each_pair's_order": {"agree": 1, "disagree": 0}}, "all methods": {"on_each_member's_sign": {"agree": 2, "disagree": 0}, "on_each_pair's_order": {"agree": 1, "disagree": 0}}, "HSE06-D3(BJ) against r²SCAN+rVV10": {"on_each_member's_sign": {"agree": 2, "disagree": 0}, "on_each_pair's_order": {"agree": 1, "disagree": 0}, "mean_difference": 0.03, "mean_absolute_difference_as_percent_of_the_mean_size": 8.8, "mean_absolute_difference_in_changes_between_members_as_percent_of_their_mean_size": 4.2}, "rev-vdW-DF2 against r²SCAN+rVV10": {"on_each_member's_sign": {"agree": 2, "disagree": 0}, "on_each_pair's_order": {"agree": 1, "disagree": 0}, "mean_difference": 0.015, "mean_absolute_difference_as_percent_of_the_mean_size": 7.4, "mean_absolute_difference_in_changes_between_members_as_percent_of_their_mean_size": 10.4}, "RPBE against r²SCAN+rVV10": {"on_each_member's_sign": {"agree": 2, "disagree": 0}, "on_each_pair's_order": {"agree": 1, "disagree": 0}, "mean_difference": 0.02, "mean_absolute_difference_as_percent_of_the_mean_size": 5.9, "mean_absolute_difference_in_changes_between_members_as_percent_of_their_mean_size": 8.3}}}]}